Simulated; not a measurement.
{"formula": "MnV5I12", "space_group": "C2/m", "property": "relaxed structure and formation energy", "method": {"name": "r²SCAN+U+rVV10 (U = 1.7 eV on Mn and 1 eV on V)", "program": "our DFT code", "known_error": "On oxides and halides with a U in our tests, it missed measured formation enthalpies by 0.03 eV per atom and volumes by 2% on average. Its competing phases and elements may have used any of our builds. Put on one zero, their energies agreed within 0.13 meV per atom in nine of ten, but about one magnetic run in fifty ended in another state."}, "notes": ["A learned potential took the relaxation's first steps, and DFT finished it. No distortion of lower symmetry was looked for, except any that an order of spins or orbitals brings, so the crystal may be unstable against one.", "The values with spin–orbit coupling rest on a further run, with no atom moved and the spins started along c. All the others leave it out. In our tests on six compounds, our DFT code and VASP differed by 0.01 eV per atom on average in the coupling's effect on the formation energy.", "The hull is built from a list of measured and predicted phases of these elements, in the same method. Most of those were relaxed by a learned potential and then loosely by DFT, which in a few left the potential's cell as it was.", "The energies of the metals with a U, and of O₂, F₂ and Cl₂, each have a shift that is fitted to measured formation enthalpies.", "A label such as V1 counts that element's sites, in the structure's order.", "The formation energy is relative to Mn's fitted energy, V's fitted energy and solid I₂.", "In our tests on five chlorides and bromides, the gap in r²SCAN with a U was up to 1.5 eV too narrow.", "r²SCAN+U+rVV10 can choose the wrong magnetic order, or give one to a crystal that really has none."], "caution": "Some of these results are doubtful; see the notes after them.", "values": {"formation_energy_eV_per_atom": -0.787, "energy_above_hull_meV_per_atom": 0, "band_gap_eV": 2.68, "density_g_per_cm3": 5.14, "volume_Å3_per_atom": 32.92, "magnetic_order": "ferromagnetic", "kind_of_order_is_decided_in_this_method": false, "net_moment_μB_per_formula_unit": 20.0, "formation_energy_with_spin_orbit_eV_per_atom": -0.768, "band_gap_with_spin_orbit_eV": 2.65, "dimensions_of_bonding": 2, "is_polar": false, "nearest_neighbours_Å": {"V–I": 2.86, "Mn–I": 2.91}, "neighbours": {"Mn": "6 I at 2.91 Å [MnI₆ octahedron]", "V1, V2 and V3": "6 I at 2.86 to 2.87 Å [VI₆ octahedron]", "I1 and I3": "3 V at 2.86 to 2.87 Å", "I2 and I4": "2 V at 2.86 Å and 1 Mn at 2.91 Å"}, "lowest_mixture_of_other_formulas": [{"formula": "VI2", "space_group": "P-3m1", "share_of_atoms": 0.5, "formation_energy_eV_per_atom": -0.774, "structure_is_from": "the Materials Project"}, {"formula": "MnV2I6", "space_group": "C2/m", "share_of_atoms": 0.5, "formation_energy_eV_per_atom": -0.799, "structure_is_from": "Alexandria"}], "energy_above_that_mixture_meV_per_atom": 0}, "structure": {"cell": {"a": 7.113, "b": 12.32, "c": 13.731, "beta": 99.94}, "sites": [["Mn", "2a", 0, 0, 0], ["V", "2d", 0, 0.5, 0.5], ["V", "4g", 0, 0.3333, 0], ["V", "4h", 0, 0.1666, 0.5], ["I", "4i", 0.127, 0, 0.381], ["I", "4i", 0.2983, 0, 0.8793], ["I", "8j", 0.1271, 0.3333, 0.3812], ["I", "8j", 0.2095, 0.1693, 0.1207]], "relaxed_in": "r²SCAN+U+rVV10 (U = 1.7 eV on Mn and 1 eV on V)", "before_relaxation": {"source": "a guess, made by putting other elements into another crystal's structure, and relaxing or resizing it with learned potentials", "space_group": "C2/m", "cell": {"a": 7.136, "b": 12.37, "c": 14.995, "beta": 90.09}, "sites": [["Mn", "2a", 0, 0, 0], ["V", "2d", 0, 0.5, 0.5], ["V", "4g", 0, 0.3334, 0], ["V", "4h", 0, 0.1666, 0.5], ["I", "4i", 0.1661, 0, 0.3937], ["I", "4i", 0.3378, 0, 0.892], ["I", "8j", 0.1661, 0.3334, 0.3938], ["I", "8j", 0.1693, 0.169, 0.1079]]}}, "notes_on_the_results": {"notes": ["Another state ties with parallel spins, which are shown by convention.", "Through its 6 I, Mn shares edges with 6 V. Through their 6 I, V1 and V3 each share edges with 6 V. Through its 6 I, V2 shares edges with 3 Mn and 3 V.", "The strongest bonds, judged by their lengths, form layers, and the shortest contact between those is I–I at 4.24 Å.", "Another structure of this formula, one built by analogy with a form of MnV₅Cl₁₂, in space group C2/m too, lies 5 meV per atom above the crystal, which counts as a tie, and has nearly the same volume.", "The magnetic order is undecided, since the lowest states are too close to rank with confidence.", "The gap depends on the order: in r²SCAN+U+rVV10 and on the same k-points, another state, with opposed spins and no net moment, has a gap that is 0.14 eV wider.", "Occupations of the d shells' natural orbitals, out of 1 for each spin, with U = 1.7 eV on Mn and 1 eV on V: Mn, majority 1.00 × 5 and minority 0.11 × 2, 0.02 × 3; V1, majority 0.99 × 3, 0.20 × 2 and minority 0.13 × 2, 0.03 × 3; V2, majority 0.99 × 3, 0.20 × 2 and minority 0.14 × 2, 0.03 × 3; V3, majority 0.99 × 3, 0.20 × 2 and minority 0.13 × 2, 0.03 × 3.", "Whether the band gap is direct is left open, since the calculated cell is nearly 3 copies of a smaller one, whose bands it folds together."]}, "run_times": {"relaxation_and_ground_state": ["The learned potential PET-OMat, first guess at the structure, which DFT may not use (18 atoms): 10 s on 4 vCPUs (Intel Xeon).", "Our DFT code, r²SCAN+U+rVV10 single point, 39 runs (spin-polarised): from 4 s (36 atoms, 6 k-points, light settings) to 58 s (72 atoms, 8 k-points, light settings) on 16 vCPUs, summing to 13 min.", "Our DFT code, r²SCAN+U+rVV10 single point, 20 runs (18 atoms, 12 k-points, spin-polarised, light settings): 18 to 52 s each on 4 vCPUs (Intel Xeon), summing to 9.3 min.", "Our DFT code, r²SCAN+U+rVV10 relaxation, 10 runs (spin-polarised): from 36 s (18 atoms, 24 k-points, 3 steps) to 8.4 min (72 atoms, 24 k-points, 2 steps) on 16 vCPUs (Intel Xeon), summing to 23 min.", "Our DFT code, r²SCAN+U+rVV10 single point with band energies, 4 runs (18 atoms, spin-polarised): from 25 s (12 k-points, bands at 15 k-points) to 98 s (96 k-points, bands at 51 k-points) on 16 vCPUs (Intel Xeon), summing to 4.6 min.", "Our DFT code, r²SCAN+U+rVV10+SOC single point with band energies (18 atoms, 12 k-points, bands at 15 k-points): 59 s on 16 vCPUs (Intel Xeon).", "Together these used 12 vCPU-hours."]}}